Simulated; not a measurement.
{"formula": "CuNbTe2", "space_group": "P2_1/m", "property": "surface energy and work function", "of": {"face": "(0 0 1)", "termination": "Cu, with Te at 0.84 Å beneath it as cut"}, "method": {"name": "r²SCAN on a slab", "program": "dft", "known_error": "In our r²SCAN tests, work functions were 0.2 eV too low on average and up to 0.7 (37 faces of 16 crystals), and five elements' mean surface energies within 21% of measurement; compounds' are untested."}, "notes": ["The surface stress is rough: in our test on one face of a metal, it went from 0.8 to 1.9 N/m with the mesh and the thickness.", "The cut breaks 7.7 Cu–Cu (2.51 Å) and 7.7 Cu–Te (2.67 Å) bonds per nm², for the two new faces together.", "The slab is bare and stoichiometric. A learned potential (PET-OMat) chose its cut and starting positions, from which r²SCAN relaxed it. A reconstruction may have been missed, and no other thickness was tried.", "The values leave out spin–orbit coupling."], "structure": {"cell": {"a": 6.784, "b": 3.851, "c": 7.32, "beta": 108.41}, "sites": [["Cu", "2e", 0.1032, 0.25, 0.092], ["Nb", "2e", 0.3262, 0.25, 0.5059], ["Te", "2e", 0.506, 0.25, 0.2134], ["Te", "2e", 0.9941, 0.25, 0.7088]], "relaxed_in": "r²SCAN", "starting_structure": "a calculated one from the Materials Project", "slab": {"atoms": 16, "thickness_A": 13.9, "surface_cell": {"a": 3.85, "b": 6.78, "gamma": 90.0}}}, "values": {"surface_energy_J_per_m2": 0.54, "work_function_eV": 4.21, "tensile_surface_stress_averaged_over_directions_N_per_m": 0.3, "outer_atoms_move_out_from_slab_middle_A": {"Cu": -0.3}}, "ground_state": {"method": "r²SCAN", "program": "dft", "energy_above_hull_meV_per_atom": 24, "magnetic_order": "none"}, "run_times": {"this_property": ["The learned potential PET-OMat, first guess at the structure, which DFT may not use (8 atoms): 7 s on 4 vCPUs (Intel Xeon).", "The learned potential PET-OMat, screening and relaxations of candidate slabs, 3 runs (at most 112 atoms): from 29 s (1 face) to 2.3 min (14 faces) on 16 vCPUs (AMD EPYC), summing to 3.9 min.", "r²SCAN relaxation in a fixed cell, 3 runs (cell with vacuum, 5 steps): from 22 s (16 atoms, 60 k-points) to 49 s (24 atoms, 50 k-points) on 16 vCPUs (AMD EPYC), summing to 1.9 min.", "r²SCAN single point, 6 runs: from 21 s (8 atoms, 1,200 k-points) to 63 s (24 atoms, 105 k-points, cell with vacuum) on 16 vCPUs, summing to 3.5 min.", "Together these used 2.5 vCPU-hours.", "These runs were for 3 cuts of its faces together."]}}